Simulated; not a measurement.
{"material": "amorphous B₅₀N₃₀Si₁₄H₆ at 2.748 g/cm³", "family": "covalent amorphous films", "design": {"base": "B", "second": "Si", "second_percent": 14, "third": "N", "third_percent": 30, "fourth": "H", "fourth_percent": 6, "packing": 96}, "nominal_atomic_percent": {"B": 50.0, "H": 6.0, "N": 30.0, "Si": 14.0}, "method": "One cell of this glass, which learned potentials quenched from the melt and DFT then relaxed. One cell's values scatter about the glass's. Springs hindered gas molecules from forming while it was hot, and where there is Si they also hinder any O from bonding to C or H. The density is an input. So fast a quench leaves far more dangling bonds than a real film has, and the composition may really crystallise or unmix. VASP then calculated the cells in r²SCAN+rVV10 at one k-point, without spin. A cell counts as relaxed if no force is over 0.15 eV/Å. A learned potential proposes how the ions follow a strain or a field, and directions in which it slides are pinned. That can leave one cell's modulus a fifth too high. The moduli are Voigt's averages, an upper bound. Neighbours are counted within 0.4 Å of the sum of their covalent radii but not across four-membered rings, and their means are over the atoms other than hydrogen. The mean bond length averages each kind of bond's median, and leaves out bonds to hydrogen. The formation energy is from the elements' crystals and molecules, whose runs had their own cutoff and k-meshes, with no correction. The electrons' responses are plain r²SCAN's. The spectrum is of independent electrons on a finer mesh, with the empty bands raised by HSE06's shift. The index is at 633 nm, from ε∞ in a finite field, with that spectrum's dispersion. A defect's absorption can pull a cell's index below √ε∞.", "check_against_measurements": {"summary": "Against measurements on deposited films, at their measured densities, this method's mean error, and its root-mean-square error in a change, were: Young's modulus 15% high and 31% (9 cases, and 4 with no value); index 31% high and 76% (10 cases, and 7 with no value); dielectric constant κ 4% low and 23% (13 cases, and 1 with no value). Over amorphous materials of all sorts, they were 1% high and 2% for 50 bond lengths, and 1% high and 13% for 53 coordination numbers. The index did no better than predicting no change. No formation energy or thermal conductivity was compared.", "properties": {"Young's modulus": {"bar": "missed, with an error in a change of 31%, against a bar of 22% and 143% for predicting no change", "least_change_taken_as_resolved": "37%"}, "dielectric constant κ": {"bar": "missed, with an error in a change of 23%, against a bar of 15% and 40% for predicting no change", "least_change_taken_as_resolved": "27%"}, "mean bond length": {"bar": "missed, with an error in a change of 2.7% among films, against a bar of 2% and 22% for predicting no change", "least_change_taken_as_resolved": "4%"}, "mean coordination number": {"bar": "missed, with an error in a change of 13% (15% among films), against a bar of 10% and 69% for predicting no change", "least_change_taken_as_resolved": "17%"}}, "failed": {"refractive index": "an error in a change of 76%, against a bar of 3.5% and 18% for predicting no change"}}, "atoms_in_the_cell": {"B": 53, "H": 6, "N": 31, "Si": 15}, "density_g_per_cm3": 2.748, "youngs_modulus_gpa": 282.001, "mean_coordination": 4.091, "mean_bond_length_angstrom": 1.717, "formation_energy_ev_per_atom": -0.345, "pressure_gpa": 4.0, "bulk_modulus_gpa": 171.794, "shear_modulus_gpa": 114.97, "hse06_gap_between_levels_at_gamma_ev": 0.864, "failures": ["It gave no response to a field. Its ε∞ was very uneven or far too large, as a level in the gap can make it, and is left out."], "structure_from_the_learned_potential": {"cubic_cell_side_angstrom": 9.535, "positions_angstrom": {"B": [[3.756, 0.193, 5.054], [7.678, 0.271, 8.165], [5.644, 1.978, 6.557], [1.149, 6.279, 2.214], [5.164, 7.074, 4.081], [4.522, 7.503, 0.38], [8.106, 1.05, 1.447], [6.397, 7.407, 0.573], [1.17, 7.207, 3.657], [5.244, 5.748, 2.791], [6.938, 7.519, 8.474], [8.206, 6.988, 3.036], [5.055, 7.082, 6.971], [7.204, 6.321, 1.719], [3.926, 5.851, 9.346], [1.682, 3.07, 2.756], [2.776, 8.585, 8.102], [9.074, 3.653, 6.016], [7.214, 2.918, 9.033], [3.231, 7.333, 5.181], [6.794, 0.953, 5.175], [1.091, 4.246, 7.938], [3.029, 9.289, 1.74], [4.026, 7.055, 2.558], [1.237, 1.851, 5.201], [1.317, 8.762, 5.402], [9.045, 1.003, 6.113], [3.28, 0.676, 7.751], [4.016, 1.38, 6.225], [3.894, 7.302, 8.221], [4.131, 2.197, 7.679], [8.515, 2.373, 3.881], [6.897, 4.56, 9.315], [9.364, 4.856, 3.858], [5.818, 2.078, 8.292], [3.425, 5.595, 7.692], [1.572, 0.474, 7.66], [3.257, 2.773, 5.639], [2.237, 4.655, 2.542], [2.617, 6.251, 3.113], [1.196, 8.216, 0.407], [5.745, 3.212, 0.145], [6.513, 3.002, 5.555], [8.748, 2.456, 8.145], [5.363, 0.33, 5.812], [8.093, 3.837, 1.852], [5.219, 4.761, 0.108], [8.552, 2.334, 0.445], [6.128, 0.483, 8.817], [6.484, 4.65, 5.352], [0.543, 2.966, 0.58], [5.341, 6.133, 1.1], [7.104, 2.636, 1.269]], "H": [[1.208, 1.327, 8.407], [5.532, 8.918, 6.529], [5.461, 9.134, 8.335], [3.511, 3.214, 7.841], [1.93, 2.708, 5.911], [7.784, 8.795, 5.916]], "N": [[1.321, 2.34, 1.582], [4.526, 6.753, 5.499], [0.826, 8.669, 3.905], [7.902, 5.099, 0.987], [8.744, 3.733, 3.153], [8.038, 0.05, 5.314], [8.465, 1.241, 7.457], [6.421, 6.741, 7.298], [0.855, 6.83, 0.817], [4.479, 2.522, 3.007], [1.062, 4.252, 9.463], [5.859, 0.284, 2.65], [9.287, 2.292, 5.211], [2.199, 6.474, 4.575], [8.806, 0.994, 2.874], [3.604, 3.995, 5.073], [2.828, 8.636, 5.387], [0.591, 7.524, 6.107], [3.892, 8.148, 1.545], [0.083, 3.422, 7.41], [7.564, 4.035, 6.265], [0.012, 6.23, 3.228], [8.886, 6.071, 8.086], [1.25, 8.514, 8.471], [1.005, 0.553, 6.129], [7.037, 2.145, 4.288], [8.03, 8.445, 8.064], [1.629, 9.234, 1.332], [1.816, 1.843, 3.752], [0.192, 4.741, 5.222], [1.982, 5.195, 7.272]], "Si": [[9.473, 7.657, 7.63], [2.542, 4.924, 0.696], [9.354, 5.642, 0.108], [4.043, 4.176, 3.353], [7.337, 5.272, 7.552], [6.655, 9.293, 1.118], [4.646, 4.985, 6.064], [0.966, 0.828, 2.45], [8.631, 8.895, 3.707], [5.319, 8.969, 3.983], [3.478, 1.108, 3.245], [4.423, 1.21, 9.51], [6.08, 1.992, 2.763], [6.826, 6.055, 4.059], [1.205, 5.908, 5.888]]}}, "structure_relaxed_by_dft": {"cubic_cell_side_angstrom": 9.535, "positions_angstrom": {"B": [[3.72, 0.193, 5.11], [7.631, 0.276, 8.138], [5.577, 2.046, 6.661], [1.179, 6.219, 2.221], [5.158, 7.073, 4.112], [4.527, 7.475, 0.374], [8.1, 1.051, 1.463], [6.388, 7.436, 0.554], [1.176, 7.189, 3.67], [5.22, 5.76, 2.837], [6.969, 7.55, 8.475], [8.227, 7.016, 2.99], [5.106, 7.09, 6.972], [7.272, 6.374, 1.678], [3.961, 5.853, 9.314], [1.68, 3.08, 2.732], [2.798, 8.509, 8.068], [9.11, 3.624, 5.999], [7.19, 2.909, 9.053], [3.226, 7.321, 5.223], [6.807, 0.901, 5.105], [1.104, 4.218, 7.923], [3.105, 9.412, 1.548], [4.046, 7.079, 2.575], [1.227, 1.83, 5.179], [1.302, 8.735, 5.42], [9.001, 1.003, 6.076], [3.175, 0.673, 7.672], [4.0, 1.394, 6.257], [3.935, 7.269, 8.216], [3.996, 2.196, 7.782], [8.518, 2.379, 3.877], [6.904, 4.576, 9.282], [9.367, 4.853, 3.869], [5.66, 2.125, 8.43], [3.443, 5.542, 7.676], [1.508, 0.54, 7.62], [3.309, 2.788, 5.637], [2.227, 4.667, 2.531], [2.636, 6.256, 3.132], [1.23, 8.187, 0.421], [5.811, 3.285, 0.242], [6.557, 2.99, 5.654], [8.719, 2.449, 8.1], [5.354, 0.379, 5.82], [8.073, 3.863, 1.887], [5.194, 4.752, 0.12], [8.56, 2.289, 0.421], [6.098, 0.496, 8.834], [6.517, 4.697, 5.388], [0.554, 2.952, 0.57], [5.423, 6.165, 1.169], [7.132, 2.641, 1.299]], "H": [[1.016, 1.275, 8.425], [5.548, 8.965, 6.532], [5.41, 9.167, 8.316], [3.374, 3.224, 7.834], [1.958, 2.656, 5.907], [7.789, 8.765, 5.876]], "N": [[1.34, 2.343, 1.559], [4.533, 6.743, 5.527], [0.852, 8.643, 3.913], [7.943, 5.11, 0.977], [8.742, 3.739, 3.165], [8.027, 0.02, 5.262], [8.364, 1.275, 7.391], [6.484, 6.808, 7.263], [0.917, 6.781, 0.823], [4.466, 2.524, 2.977], [1.076, 4.237, 9.446], [5.856, 0.267, 2.669], [9.291, 2.277, 5.191], [2.214, 6.471, 4.582], [8.826, 0.992, 2.87], [3.609, 4.013, 5.053], [2.819, 8.616, 5.481], [0.576, 7.506, 6.11], [3.891, 8.132, 1.521], [0.098, 3.395, 7.4], [7.586, 3.999, 6.246], [0.027, 6.207, 3.221], [8.905, 6.068, 8.077], [1.297, 8.463, 8.467], [0.954, 0.542, 6.129], [7.02, 2.157, 4.319], [8.077, 8.474, 8.107], [1.607, 9.224, 1.311], [1.812, 1.853, 3.741], [0.207, 4.728, 5.225], [2.003, 5.172, 7.27]], "Si": [[9.49, 7.657, 7.645], [2.527, 4.993, 0.688], [9.384, 5.62, 0.092], [4.01, 4.191, 3.32], [7.337, 5.289, 7.525], [6.661, 9.296, 1.133], [4.661, 4.973, 6.072], [1.0, 0.827, 2.414], [8.672, 8.887, 3.67], [5.29, 8.978, 4.016], [3.456, 1.115, 3.246], [4.22, 0.81, 9.356], [6.075, 1.997, 2.764], [6.864, 6.112, 4.07], [1.209, 5.9, 5.891]]}}, "run_times": ["melt and quenches on learned NEPs in LAMMPS, and an anneal on PET-MAD-S 1.6, 6 runs (102 to 107 atoms): 5,019 to 6,619 s each on 4 vCPUs (AMD EPYC).", "r²SCAN+rVV10 relaxation in VASP, 6 runs (102 to 107 atoms): 607 to 1,612 s each on 16 vCPUs (AMD EPYC).", "r²SCAN response to a field in VASP, 4 runs (102 to 107 atoms): 777 to 1,302 s each on 16 vCPUs (AMD EPYC).", "r²SCAN+rVV10 force constants in VASP, 3 runs (102 to 105 atoms): 652 to 979 s each on 16 vCPUs (AMD EPYC).", "r²SCAN+rVV10 elastic constants in VASP, 6 runs (102 to 107 atoms): 498 to 1,426 s each on 16 vCPUs (AMD EPYC, Intel Xeon).", "HSE06 levels in VASP, 4 runs (102 to 107 atoms): 45 to 70 s each on 16 vCPUs (AMD EPYC, Intel Xeon).", "r²SCAN optical spectrum in VASP, 4 runs (102 to 107 atoms): 193 to 351 s each on 16 vCPUs (AMD EPYC, Intel Xeon).", "r²SCAN+rVV10 force constants in VASP, with no result: 715 s on 16 vCPUs (AMD EPYC)."]}